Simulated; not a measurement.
{"subject": "Diffusion of one Zn adatom on Ni(100)", "series": ["Adatoms on Ni(100), in which the adatom changes", "Zn adatoms on metals' fcc (100) faces, in which the substrate's metal changes"], "substrate": "The cell has Ni₈₀ and one adatom, in 10.05 × 10.05 Å at 90°, and is 23.0 Å high. It was cut from the fcc crystal (a = 3.554 Å in RPBE), with close-packed rows along x, and its lowest 32 atoms are held. In RPBE the slab's moments of over 0.3 μB are all parallel. The clean slab was relaxed in each semilocal method, also from one random shake, which found nothing lower by over 0.02 eV. No other reconstruction was tried, whatever the real face does.", "method": {"RPBE": "Plane-wave PAW in the DFT code, with a cutoff of 420 eV (the middle of a smooth one), 3 × 3 k-points centred on Γ, Gaussian smearing of 0.15 eV extrapolated to zero, and a dipole correction. Spin is collinear, with a free moment. Each site and saddle is converged to 0.03 eV/Å on DFT's own forces, and each saddle's DFT curvature along its path is negative or nearly zero, unless a doubt says otherwise. Forces had an SCF tolerance of 1e-6 eV an atom, which is looser than the default. Each energy had the default, and the program's search for lower electronic states. In a magnetic slab that search keeps the order of the slab's moments.", "r²SCAN+rVV10": "Converged in the same way at its own lattice constant (-2.5%), with a cutoff of 510 eV. Its points began at RPBE's, and it had no search of its own for other sites or paths.", "search": "The learned potential PET-OMat-S v1.0.0, corrected to this case's 11 RPBE points, proposed the structures. From 5 unlike places it found 1 site and traced 1 path between sites, and 2 exchanges with one surface atom, of which DFT followed the lowest if it came within about 0.6 eV of the hops. Every energy here is DFT's, but which sites a saddle joins, and the stability of each point in other directions, rest on that corrected potential. An exchange that DFT didn't follow can still end far below the adatom's lowest site.", "left_out": "The energies have no zero-point or thermal part, and no spin–orbit coupling. The cell is neutral, and the surface has no defects but those named."}, "known_errors": ["Against 87 measured barriers on flat faces, mostly of metals, r²SCAN+rVV10's median error is 26% (0.08 eV), more often too high than too low, which misses our mark of 20%. Between cases that share an adatom or a substrate and differ by over 0.1 eV, it has the right order in 169 of 186 pairs, with a mean error of 47% of the mean difference. The measurements have errors too, and those of different laboratories sometimes differ severalfold. On the 67 that all three have, the median errors are 25% in r²SCAN+rVV10, 26% in PBEsol and 19% in RPBE.", "Against 26 measured adsorption energies of metal atoms, nearly all on metals, r²SCAN+rVV10's median error is 26% (0.53 eV; always guessing the measured median gives 15%), and it binds too strongly in 21. That misses our mark of 10%.", "A harder search from other starts, begun on another potential, was made for 24 random cases of this sort. It changed none of 31 barriers by over 0.03 eV, and 2 more had a value in only one of the searches. Rearranged structures are only met by chance, and it met one over 0.1 eV below the usual search's lowest in 1 of those cases. In one its lowest site was 1.6 eV (20%) higher.", "In 15 random cases on flat metals, two more layers with a finer k-mesh and more vacuum changed barriers by a mean of 0.01 eV (2% of their mean size) and at most 0.03 eV, and adsorption energies by a mean of 0.04 eV (1% or less of their mean size) and at most 0.14 eV. In 1 case the larger cell gave no barrier. In one more the two cells' lowest sites were unlike structures, 2.8 eV apart.", "In 11 random cases on flat metals, a wider cell changed barriers by a mean of 0.01 eV (3% of their mean size) and at most 0.07 eV, and adsorption energies by a mean of 0.04 eV (1% of their mean size) and at most 0.11 eV. In one more the two cells' lowest sites were unlike structures, 1.1 eV apart."], "meanings": "An adsorption energy is from the clean slab and the free atom, and is negative where the atom binds. A barrier for hopping is the highest saddle on the lowest route that was found from the adatom's lowest site to a copy of it, less that site's energy. A structure counts as rearranged, and not as a site, if an atom of the slab has left its place, or if the adatom lies over 2 Å below where it would touch the slab from above (by covalent radii).", "energies_eV": {"barrier for hopping, in the easiest direction": {"RPBE": 0.381, "r²SCAN+rVV10": 0.509}, "adsorption energy": {"RPBE": -1.328, "r²SCAN+rVV10": -2.225}}, "rates_per_second": {"about": "At 25, 100, 250 and 400 °C, for crossing one copy of that saddle from the site that its barrier counts from, by transition-state theory with no tunnelling or recrossing. Every method takes RPBE's prefactors, which treat the adatom alone, on a held slab, as a quantum harmonic oscillator. The prefactors haven't been checked against measurements, and an error of 0.1 eV in a barrier changes a rate 49-fold at 25 °C and 5.6-fold at 400 °C.", "hopping, in the easiest direction": {"prefactor": "3.6e12, 3.6e12, 3.6e12, 3.6e12 (from vibrations of 3.0, 3.0 and 4.4 THz at the site, and 2.5 and 4.4 THz across the saddle)", "RPBE": "1.3e6, 2.6e7, 7.6e8, 5.0e9", "r²SCAN+rVV10": "8.9e3, 4.8e5, 4.5e7, 5.5e8"}}, "routes_in_RPBE": {"barrier for hopping, in the easiest direction": "Routes of this height span the whole plane. On the corrected potential one of them has 1 move, of 2.5 Å, and advances by (0.0, 2.5) Å."}, "sites_and_saddles_in_RPBE": {"lowest site": {"place": "a fourfold hollow", "nearest_neighbours_A": "4 Ni at 2.48", "height_over_the_clean_slab's_outermost_atom_A": 1.72, "most_displaced_atom_of_the_slab": "Ni, by 0.03 Å", "adatom's_Bader_charge_e": 0.19, "adatom's_Hirshfeld_moment_muB_along_the_top_layer's": -0.04, "change_in_the_work_function_eV": -0.28, "atoms_around_the_adatom_A": "Zn 0.00 0.00 0.00; Ni 1.28 -1.28 -1.70; Ni -1.28 -1.28 -1.70; Ni 1.28 1.28 -1.70; Ni -1.28 1.28 -1.70; Ni 0.00 0.00 -3.43"}, "saddle of the hop": {"energy_over_the_lowest_site_eV": 0.381, "place": "a bridge", "nearest_neighbours_A": "2 Ni at 2.40", "height_over_the_clean_slab's_outermost_atom_A": 2.02, "most_displaced_atom_of_the_slab": "Ni, by 0.03 Å", "adatom's_Bader_charge_e": 0.19, "adatom's_Hirshfeld_moment_muB_along_the_top_layer's": 0.02, "change_in_the_work_function_eV": -0.37, "adatom's_rough_share_of_the_motion_along_the_path": 0.98, "atoms_around_the_adatom_A": "Zn 0.00 0.00 0.00; Ni -1.28 0.00 -2.03; Ni 1.29 0.00 -2.03; Ni -1.25 2.51 -2.01; Ni 1.26 2.51 -2.01; Ni -1.25 -2.51 -2.01; Ni 1.26 -2.51 -2.01; Ni 0.00 1.26 -3.75; Ni 0.00 -1.26 -3.75"}}, "clean_surface": {"work_function_eV": {"RPBE": 4.72, "r²SCAN+rVV10": 5.06}, "top_layer's_d_band_centre_from_the_Fermi_level_eV": {"RPBE": {"Ni": -1.35}}, "largest_Hirshfeld_moment_of_an_atom_muB": {"RPBE": 0.75, "r²SCAN+rVV10": 0.79}}, "free_atom": {"moment_muB": {"RPBE": 0.0, "r²SCAN+rVV10": 0.0}}, "run_times": ["r²SCAN+rVV10 relaxation of a bulk metal in the DFT code (1 atoms): 9 s on 8 vCPUs (AMD EPYC).", "r²SCAN+rVV10 relaxation of a clean slab (80 atoms): 512 s on 16 vCPUs (AMD EPYC).", "RPBE relaxation of a bulk metal in the DFT code (1 atoms): 8 s on 8 vCPUs (AMD EPYC).", "RPBE relaxation of a clean slab, 2 runs (80 atoms): 27 to 224 s each on 16 vCPUs (AMD EPYC).", "search for sites and paths on the learned potential PET-OMat-S v1.0.0 (81 atoms): 67 s on 8 vCPUs (AMD EPYC).", "RPBE single points that steer the search in the DFT code, 4 runs (81 atoms): 11 to 17 s each on one H100.", "search for sites and paths on the learned potential PET-OMat-S v1.0.0, corrected to the DFT points so far, 2 runs (81 atoms): 135 to 161 s each on 8 vCPUs (AMD EPYC, Intel Xeon).", "RPBE points that settle a minimum, and its search for lower states, in the DFT code (81 atoms): 30 s on one H100.", "RPBE points that settle a saddle, and its search for lower states, in the DFT code (81 atoms): 35 s on one H100.", "RPBE single point of a clean slab, with the search for lower states, in the DFT code (80 atoms): 217 s on 16 vCPUs (AMD EPYC).", "RPBE states of a free atom in the DFT code (1 atoms): 7 s on 8 vCPUs (AMD EPYC).", "RPBE single points for the adatom's vibrations in the DFT code, 2 runs (81 atoms): 27 s each on one H100.", "r²SCAN+rVV10 single point of a clean slab, with the search for lower states, in the DFT code (80 atoms): 424 s on 16 vCPUs (AMD EPYC).", "r²SCAN+rVV10 states of a free atom in the DFT code (1 atoms): 29 s on 8 vCPUs (AMD EPYC).", "r²SCAN+rVV10 points that settle a minimum, and its search for lower states, in the DFT code (81 atoms): 47 s on one H100.", "r²SCAN+rVV10 points that settle a saddle, and its search for lower states, in the DFT code (81 atoms): 57 s on one H100."]}